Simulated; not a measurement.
{"formula": "Mn2OF3", "space_group": "Imma", "property": "magnetic ground state among collinear orders", "method": {"name": "r²SCAN+U (U = 1.7 eV on Mn)", "program": "dft", "known_error": "On oxides and halides with a U in our tests, it told rightly whether a magnet has a net moment or is an antiferromagnet in 158 of 184, missed measured ordered moments by 0.3 μB on average, and gave an order to 10 of 11 that really have none. Its competing phases and elements may have used one too. Put on one zero, their energies agreed within 0.13 meV per atom in nine of ten, but about one magnetic run in fifty ended in another state."}, "notes": ["The moments are spins alone, and a site's is that within a sphere whose radius is about 0.4 of its atom's shortest bond.", "A label such as Mn1 counts that element's sites, in the structure's order.", "In our tests on five chlorides and bromides, the gap in r²SCAN with a U was up to 1.5 eV too narrow. We have tested no fluoride, whose gap may be several eV too narrow."], "caution": "Some of these results are doubtful; see the notes after them.", "structure": {"cell": {"a": 6.246, "b": 6.862, "c": 6.685}, "sites": [["Mn", "4c", 0.25, 0.25, 0.25], ["Mn", "4e", 0, 0.25, 0.7109], ["O", "4e", 0, 0.25, 0.4123], ["F", "4e", 0, 0.25, 0.0284], ["F", "8g", 0.25, 0.5436, 0.25]], "relaxed_in": "r²SCAN+U (U = 1.7 eV on Mn)", "starting_structure": "a calculated one from the Materials Project"}, "values": {"magnetic_order": "ferromagnetic", "kind_of_order_is_decided_in_this_method": true, "net_moment_μB_per_formula_unit": 9.0, "magnetisation_T": 1.46, "site_moments_μB": {"Mn1": 3.52, "Mn2": 4.06, "O": -0.05, "F1": 0.07, "F2": 0.06}, "list_of_orders": [{"order": "parallel spins", "energy_meV_per_magnetic_atom": 0}, {"order": "spins opposed in none of the Mn1–Mn1 pairs at 3.12 Å, all of the Mn2–Mn2 pairs at 3.17 Å, none of the Mn1–Mn2 pairs at 3.45 Å, half at 3.78 Å and all at 3.93 Å", "energy_meV_per_magnetic_atom": 2.3}, {"order": "spins opposed in none of the Mn1–Mn1 pairs at 3.12 Å, none of the Mn2–Mn2 pairs at 3.17 Å, none of the Mn1–Mn2 pairs at 3.45 Å, all at 3.78 Å and none at 3.93 Å", "energy_meV_per_magnetic_atom": 3.7}, {"order": "spins opposed in all of the Mn1–Mn1 pairs at 3.12 Å, all of the Mn2–Mn2 pairs at 3.17 Å, half of the Mn1–Mn2 pairs at 3.45 Å, half at 3.78 Å and half at 3.93 Å", "energy_meV_per_magnetic_atom": 42}]}, "ground_state": {"method": "r²SCAN+U", "program": "dft", "energy_above_hull_meV_per_atom": 31}, "notes_on_the_results": {"notes": ["By their coarse meshes of k-points, the list's energies can be several meV off.", "This is the lowest state found from 15 collinear starts. The list's distances and energies, per Mn, are from rougher runs with fewer k-points, on the structure relaxed from parallel spins. An order that turns over less often, as with two layers up and two down, or unevenly, as with one spin in four, lies closer to parallel spins, at +2.3 meV per Mn in the rougher runs, but isn't counted as the best other state. The list leaves out further states, from +18.1 up.", "The electrons with a U may settle in several states, and this is the lowest that a search found in this cell."]}}